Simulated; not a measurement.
{"formula": "SnN2Se2", "space_group": "C2/m", "property": "Bader charges", "method": {"name": "r²SCAN+rVV10, with Bader's analysis of the density", "program": "our DFT code", "known_error": "In our tests on over 100 crystals, our DFT code's and VASP's mean charges of an element differed by 0.01 e in the median, and by about 0.3 e at most, in perchlorates, where our DFT code's match a calculation with all the electrons."}, "notes": ["A Bader charge is not an oxidation state: in a salt it's usually smaller, and in an alloy it also counts how the atoms share the space.", "Our own script averages the atoms' charges, and gives any maximum of the density on a bond between two like atoms of a non-metal or metalloid to those atoms.", "The values leave out spin–orbit coupling."], "caution": "The crystal's structure or ground state is in some doubt; see the notes after the results.", "values": {"mean_charges_e": {"Sn": 1.39, "N": -0.01, "Se": -0.68}, "mean_basin_volumes_Å3": {"Sn": 16.5, "N": 19.2, "Se": 33.4}}, "structure": {"cell": {"a": 6.612, "b": 3.814, "c": 9.873, "beta": 97.88}, "sites": [["Sn", "2a", 0, 0, 0], ["N", "4i", 0.0544, 0, 0.463], ["Se", "4i", 0.3662, 0, 0.1611]], "relaxed_in": "r²SCAN+rVV10", "starting_structure": "a calculated one from the Alexandria database"}, "ground_state": {"method": "r²SCAN+rVV10", "program": "our DFT code", "energy_above_hull_meV_per_atom": 16, "magnetic_order": "none"}, "notes_on_the_results": {"notes": ["The remaining notes are on the crystal's structure and ground state.", "At its size, the gap in r²SCAN+rVV10 is typically 20 to 40% too narrow, by our tests, and can be under half the real one."]}, "run_times": {"this_property": ["Our DFT code, r²SCAN+rVV10 single point with Bader charges (5 atoms, 300 k-points): 15 s on 4 vCPUs (AMD EPYC)."]}}